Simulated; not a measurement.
{"formula": "K2ThSnS4", "space_group": "P2/m", "property": "spin–orbit splittings at the band edges", "method": {"name": "r²SCAN with spin–orbit coupling", "program": "dft", "known_error": "In our tests on 11 semiconductors with no atom heavier than tellurium, r²SCAN's split-off energies were typically 5% under the measured ones (in Carrier and Wei, arXiv:cond-mat/0403409), while its gaps are usually too narrow, and its spin splittings have had only one test against measurement (Sakano et al., arXiv:1205.3005)."}, "notes": ["The bands, and so the gap, were made self-consistent with spin–orbit coupling, with no atom moved.", "The crystal has an inversion, which with time reversal keeps every level twofold, so no band's spins are split.", "Coordinates of k are in the reciprocal axes of the conventional cell.", "The remaining notes are on the crystal's structure and ground state.", "The gap in r²SCAN+rVV10 is typically 20 to 30% too narrow, by our tests."], "structure": {"cell": {"a": 7.33, "b": 4.197, "c": 7.562, "beta": 108.18}, "sites": [["K", "1a", 0, 0, 0], ["K", "1e", 0.5, 0.5, 0], ["Th", "1f", 0, 0.5, 0.5], ["Sn", "1g", 0.5, 0, 0.5], ["S", "2m", 0.2259, 0, 0.7088], ["S", "2n", 0.2474, 0.5, 0.2906]], "relaxed_in": "r²SCAN+rVV10", "starting_structure": "a calculated one from the Alexandria database"}, "values": {"r²SCAN_gap_without_the_coupling_eV": 1.57, "r²SCAN_gap_with_the_coupling_eV": 1.57, "valence_top_at": "zone-boundary point k = (0.5, 0, 0)", "conduction_bottom_at": "Γ", "valence_spin_splitting_meV": 0, "valence_spin_splitting_coefficient_α_eV_Å": 0, "conduction_spin_splitting_meV": 0, "conduction_spin_splitting_coefficient_α_eV_Å": 0}, "ground_state": {"method": "r²SCAN+rVV10", "program": "dft", "energy_above_hull_meV_per_atom": 34, "magnetic_order": "none"}, "notes_on_the_results": {"notes": ["Without the coupling, neither edge is a threefold level that lies clear of the other bands, so no split-off energy is given."]}, "run_times": {"this_property": ["r²SCAN single point, 2 runs (8 atoms): 5 s (48 k-points) and 13 s (168 k-points) on 4 vCPUs (Intel Xeon).", "r²SCAN single point with band energies, 2 runs (8 atoms, 48 k-points): 13 s (bands at 43 k-points) and 15 s (bands at 109 k-points) on 4 vCPUs (Intel Xeon).", "r²SCAN+SOC single point with band energies (8 atoms, 48 k-points, with a search for the band edges over many further k-points): 15 s on 16 vCPUs (Intel Xeon).", "Together these used 7.1 vCPU-minutes."]}}